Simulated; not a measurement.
{"material": "amorphous Hf₀.₉Y₀.₁O₁.₉₅ on GaN", "family": "amorphous insulators on GaN and silicon carbide", "design": {"channel": "GaN", "host": "Hf", "guest": "Y", "share": 0.1, "nitrogen": 0}, "what": "one periodic stack of amorphous Hf₀.₉Y₀.₁O₁.₉₅ and GaN(0001), with two interfaces", "formula": "Ga120Hf32Y4H18N120O79", "method": "Quenched from the melt with the learned potential PET-MAD, and partly relaxed in r²SCAN with the channel's inner planes held. The barriers use this stack's line-up, HSE06 edges for the channel, and dielectric-dependent PBE0 edges for the vibrating glass. The channel is two mirrored halves, whose backs are capped with hydrogen and face each other across a gap.", "check_against_measurements": {"summary": "Barriers for holes were compared with 18 photoemission values from three groups, mostly of simple oxides on GaN. A change of insulator within one group's values was 0.63 eV off, against 1.03 eV for predicting no change, but among the metal oxides alone it was hardly better than predicting no change. Barriers for electrons failed the same check (1.6 eV off, no better than no change), and oxynitrides, the interface's own dipole and the other properties are unchecked.", "properties": {"barrier for holes": {"bar": "missed, with an error in a change of 0.63 eV, where 0.5 was allowed and predicting no change gives 1.03", "least_change_taken_as_resolved": "0.65 eV"}}, "failed": {"barrier for electrons": "an error in a change of 1.63 eV, against a bar of 0.50 and 1.60 for predicting no change"}}, "caveats": ["The hybrid's gaps of these glasses can miss those of real films by about 2 eV either way. Silica's is 9.9 eV against a measured 8.9 (Afanas'ev and Stesmans, 2000), and MgO's barriers on GaN are 2.3 eV for holes and 0.1 for electrons, against a measured 1.2 and 2.8 (Supardan and colleagues, 2019)."], "caution": "Some of these results are doubtful; see the notes after them.", "against_photoemission": "This very pair wasn't compared. In the check's HfO₂ on GaN, the barrier for holes is 0.31 eV above the median of 2 series of measurements (whose values span 1.3 eV). This design may miss by another amount.", "quench_ps": 13.8, "barriers_ev": {"electrons": 1.936, "holes": 1.07}, "r2scan_gap_at_one_k_point_ev": 2.398, "largest_force_left_ev_angstrom": 0.06, "structure_from_learned_potential": {"lattice_angstrom": [[9.567, 5.524, 0.0], [-9.567, 5.524, 0.0], [0.0, 0.0, 44.46]], "sites_fractional": [["Ga", 0.0002, 0.4971, 0.6316], ["Ga", 0.1676, 0.8296, 0.6308], ["Ga", 0.0105, 0.0033, 0.6306], ["Ga", 0.1685, 0.335, 0.6315], ["Ga", 0.3369, 0.666, 0.6316], ["Ga", 0.3406, 0.1677, 0.6328], ["Ga", 0.4967, 0.4978, 0.6303], ["Ga", 0.6692, 0.8321, 0.6315], ["Ga", 0.5095, 0.0052, 0.6305], ["Ga", 0.6704, 0.3378, 0.6301], ["Ga", 0.8351, 0.668, 0.6299], ["Ga", 0.8368, 0.1605, 0.6303], ["N", 0.1685, 0.6638, 0.6175], ["N", 0.3363, 0.9983, 0.6177], ["N", 0.1756, 0.1715, 0.6173], ["N", 0.3337, 0.5004, 0.616], ["N", 0.5027, 0.8346, 0.617], ["N", 0.5008, 0.3329, 0.6164], ["N", 0.6662, 0.664, 0.6168], ["N", 0.8386, 0.9953, 0.6161], ["N", 0.6746, 0.172, 0.6163], ["N", 0.8373, 0.5022, 0.6164], ["N", 0.0031, 0.8328, 0.6163], ["N", 0.0008, 0.3324, 0.6166], ["Ga", 0.167, 0.666, 0.5731], ["Ga", 0.3337, 0.0, 0.5731], ["Ga", 0.1683, 0.1678, 0.5731], ["Ga", 0.3332, 0.5, 0.5725], ["Ga", 0.5003, 0.8333, 0.5729], ["Ga", 0.4995, 0.3329, 0.5726], ["Ga", 0.6664, 0.6664, 0.5727], ["Ga", 0.8339, 0.9991, 0.5726], ["Ga", 0.6681, 0.1676, 0.5725], ["Ga", 0.8341, 0.5002, 0.5725], ["Ga", 0.0003, 0.8334, 0.5725], ["Ga", 0.0002, 0.3334, 0.5728], ["N", 0.0, 0.5, 0.5583], ["N", 0.1667, 0.8333, 0.5583], ["N", 0.0, 0.0, 0.5583], ["N", 0.1667, 0.3333, 0.5583], ["N", 0.3333, 0.6667, 0.5583], ["N", 0.3333, 0.1667, 0.5583], ["N", 0.5, 0.5, 0.5583], ["N", 0.6667, 0.8333, 0.5583], ["N", 0.5, 0.0, 0.5583], ["N", 0.6667, 0.3333, 0.5583], ["N", 0.8333, 0.6667, 0.5583], ["N", 0.8333, 0.1667, 0.5583], ["Ga", 0.0, 0.5, 0.5142], ["Ga", 0.1667, 0.8333, 0.5142], ["Ga", 0.0, 0.0, 0.5142], ["Ga", 0.1667, 0.3333, 0.5142], ["Ga", 0.3333, 0.6667, 0.5142], ["Ga", 0.3333, 0.1667, 0.5142], ["Ga", 0.5, 0.5, 0.5142], ["Ga", 0.6667, 0.8333, 0.5142], ["Ga", 0.5, 0.0, 0.5142], ["Ga", 0.6667, 0.3333, 0.5142], ["Ga", 0.8333, 0.6667, 0.5142], ["Ga", 0.8333, 0.1667, 0.5142], ["N", 0.1667, 0.6667, 0.4998], ["N", 0.3333, 1.0, 0.4998], ["N", 0.1667, 0.1667, 0.4998], ["N", 0.3333, 0.5, 0.4998], ["N", 0.5, 0.8333, 0.4998], ["N", 0.5, 0.3333, 0.4998], ["N", 0.6667, 0.6667, 0.4998], ["N", 0.8333, 1.0, 0.4998], ["N", 0.6667, 0.1667, 0.4998], ["N", 0.8333, 0.5, 0.4998], ["N", 0.0, 0.8333, 0.4998], ["N", 1.0, 0.3333, 0.4998], ["Ga", 0.1667, 0.6667, 0.4558], ["Ga", 0.3333, 1.0, 0.4558], ["Ga", 0.1667, 0.1667, 0.4558], ["Ga", 0.3333, 0.5, 0.4558], ["Ga", 0.5, 0.8333, 0.4558], ["Ga", 0.5, 0.3333, 0.4558], ["Ga", 0.6667, 0.6667, 0.4558], ["Ga", 0.8333, 1.0, 0.4558], ["Ga", 0.6667, 0.1667, 0.4558], ["Ga", 0.8333, 0.5, 0.4558], ["Ga", 0.0, 0.8333, 0.4558], ["Ga", 1.0, 0.3333, 0.4558], ["N", 0.0, 0.5, 0.4414], ["N", 0.1667, 0.8333, 0.4414], ["N", 0.0, 0.0, 0.4414], ["N", 0.1667, 0.3333, 0.4414], ["N", 0.3333, 0.6667, 0.4414], ["N", 0.3333, 0.1667, 0.4414], ["N", 0.5, 0.5, 0.4414], ["N", 0.6667, 0.8333, 0.4414], ["N", 0.5, 0.0, 0.4414], ["N", 0.6667, 0.3333, 0.4414], ["N", 0.8333, 0.6667, 0.4414], ["N", 0.8333, 0.1667, 0.4414], ["Ga", 0.0, 0.5, 0.3974], ["Ga", 0.1667, 0.8333, 0.3974], ["Ga", 0.0, 0.0, 0.3974], ["Ga", 0.1667, 0.3333, 0.3974], ["Ga", 0.3333, 0.6667, 0.3974], ["Ga", 0.3333, 0.1667, 0.3974], ["Ga", 0.5, 0.5, 0.3974], ["Ga", 0.6667, 0.8333, 0.3974], ["Ga", 0.5, 0.0, 0.3974], ["Ga", 0.6667, 0.3333, 0.3974], ["Ga", 0.8333, 0.6667, 0.3974], ["Ga", 0.8333, 0.1667, 0.3974], ["N", 0.1667, 0.6667, 0.383], ["N", 0.3333, 1.0, 0.383], ["N", 0.1667, 0.1667, 0.383], ["N", 0.3333, 0.5, 0.383], ["N", 0.5, 0.8333, 0.383], ["N", 0.5, 0.3333, 0.383], ["N", 0.6667, 0.6667, 0.383], ["N", 0.8333, 1.0, 0.383], ["N", 0.6667, 0.1667, 0.383], ["N", 0.8333, 0.5, 0.383], ["N", 0.0, 0.8333, 0.383], ["N", 1.0, 0.3333, 0.383], ["H", 0.3333, 1.0, 0.3601], ["H", 0.1667, 0.1667, 0.3601], ["H", 0.3333, 0.5, 0.3601], ["H", 0.5, 0.8333, 0.3601], ["H", 0.6667, 0.6667, 0.3601], ["H", 0.6667, 0.1667, 0.3601], ["H", 0.8333, 0.5, 0.3601], ["H", 0.0, 0.8333, 0.3601], ["H", 1.0, 0.3333, 0.3601], ["Ga", 0.9945, 0.4986, 0.9996], ["Ga", 0.1627, 0.8295, 0.9977], ["Ga", 0.9967, 0.9993, 0.0075], ["Ga", 0.1569, 0.3335, 0.9998], ["Ga", 0.3301, 0.6647, 0.9998], ["Ga", 0.332, 0.1687, 0.9998], ["Ga", 0.4938, 0.4974, 0.0014], ["Ga", 0.659, 0.8318, 0.0002], ["Ga", 0.4962, 0.9986, 0.9993], ["Ga", 0.6644, 0.3343, 0.0004], ["Ga", 0.8239, 0.6648, 0.9994], ["Ga", 0.825, 0.1645, 0.0001], ["N", 0.1616, 0.6643, 0.0141], ["N", 0.3273, 0.9978, 0.0133], ["N", 0.1634, 0.1681, 0.0141], ["N", 0.3251, 0.4964, 0.0147], ["N", 0.4958, 0.8337, 0.0149], ["N", 0.4971, 0.3332, 0.0155], ["N", 0.6611, 0.6673, 0.015], ["N", 0.8288, 0.9986, 0.0144], ["N", 0.661, 0.1642, 0.0149], ["N", 0.8303, 0.5025, 0.0144], ["N", 0.9966, 0.8311, 0.0134], ["N", 0.9911, 0.3306, 0.0148], ["Ga", 0.1661, 0.6662, 0.0578], ["Ga", 0.3327, 0.9994, 0.0576], ["Ga", 0.1685, 0.1689, 0.059], ["Ga", 0.3325, 0.5001, 0.0583], ["Ga", 0.4992, 0.8335, 0.0584], ["Ga", 0.5003, 0.3336, 0.0587], ["Ga", 0.6662, 0.6667, 0.0585], ["Ga", 0.831, 0.9999, 0.0592], ["Ga", 0.6655, 0.1662, 0.0584], ["Ga", 0.8331, 0.5, 0.0581], ["Ga", 0.0001, 0.8309, 0.0586], ["Ga", 0.9989, 0.3334, 0.0583], ["N", 0.0, 0.5, 0.0728], ["N", 0.1667, 0.8333, 0.0728], ["N", 0.0, 0.0, 0.0728], ["N", 0.1667, 0.3333, 0.0728], ["N", 0.3333, 0.6667, 0.0728], ["N", 0.3333, 0.1667, 0.0728], ["N", 0.5, 0.5, 0.0728], ["N", 0.6667, 0.8333, 0.0728], ["N", 0.5, 0.0, 0.0728], ["N", 0.6667, 0.3333, 0.0728], ["N", 0.8333, 0.6667, 0.0728], ["N", 0.8333, 0.1667, 0.0728], ["Ga", 0.0, 0.5, 0.1168], ["Ga", 0.1667, 0.8333, 0.1168], ["Ga", 0.0, 0.0, 0.1168], ["Ga", 0.1667, 0.3333, 0.1168], ["Ga", 0.3333, 0.6667, 0.1168], ["Ga", 0.3333, 0.1667, 0.1168], ["Ga", 0.5, 0.5, 0.1168], ["Ga", 0.6667, 0.8333, 0.1168], ["Ga", 0.5, 0.0, 0.1168], ["Ga", 0.6667, 0.3333, 0.1168], ["Ga", 0.8333, 0.6667, 0.1168], ["Ga", 0.8333, 0.1667, 0.1168], ["N", 0.1667, 0.6667, 0.1312], ["N", 0.3333, 1.0, 0.1312], ["N", 0.1667, 0.1667, 0.1312], ["N", 0.3333, 0.5, 0.1312], ["N", 0.5, 0.8333, 0.1312], ["N", 0.5, 0.3333, 0.1312], ["N", 0.6667, 0.6667, 0.1312], ["N", 0.8333, 1.0, 0.1312], ["N", 0.6667, 0.1667, 0.1312], ["N", 0.8333, 0.5, 0.1312], ["N", 0.0, 0.8333, 0.1312], ["N", 1.0, 0.3333, 0.1312], ["Ga", 0.1667, 0.6667, 0.1752], ["Ga", 0.3333, 1.0, 0.1752], ["Ga", 0.1667, 0.1667, 0.1752], ["Ga", 0.3333, 0.5, 0.1752], ["Ga", 0.5, 0.8333, 0.1752], ["Ga", 0.5, 0.3333, 0.1752], ["Ga", 0.6667, 0.6667, 0.1752], ["Ga", 0.8333, 1.0, 0.1752], ["Ga", 0.6667, 0.1667, 0.1752], ["Ga", 0.8333, 0.5, 0.1752], ["Ga", 0.0, 0.8333, 0.1752], ["Ga", 1.0, 0.3333, 0.1752], ["N", 0.0, 0.5, 0.1896], ["N", 0.1667, 0.8333, 0.1896], ["N", 0.0, 0.0, 0.1896], ["N", 0.1667, 0.3333, 0.1896], ["N", 0.3333, 0.6667, 0.1896], ["N", 0.3333, 0.1667, 0.1896], ["N", 0.5, 0.5, 0.1896], ["N", 0.6667, 0.8333, 0.1896], ["N", 0.5, 0.0, 0.1896], ["N", 0.6667, 0.3333, 0.1896], ["N", 0.8333, 0.6667, 0.1896], ["N", 0.8333, 0.1667, 0.1896], ["Ga", 0.0, 0.5, 0.2337], ["Ga", 0.1667, 0.8333, 0.2337], ["Ga", 0.0, 0.0, 0.2337], ["Ga", 0.1667, 0.3333, 0.2337], ["Ga", 0.3333, 0.6667, 0.2337], ["Ga", 0.3333, 0.1667, 0.2337], ["Ga", 0.5, 0.5, 0.2337], ["Ga", 0.6667, 0.8333, 0.2337], ["Ga", 0.5, 0.0, 0.2337], ["Ga", 0.6667, 0.3333, 0.2337], ["Ga", 0.8333, 0.6667, 0.2337], ["Ga", 0.8333, 0.1667, 0.2337], ["N", 0.1667, 0.6667, 0.2481], ["N", 0.3333, 1.0, 0.2481], ["N", 0.1667, 0.1667, 0.2481], ["N", 0.3333, 0.5, 0.2481], ["N", 0.5, 0.8333, 0.2481], ["N", 0.5, 0.3333, 0.2481], ["N", 0.6667, 0.6667, 0.2481], ["N", 0.8333, 1.0, 0.2481], ["N", 0.6667, 0.1667, 0.2481], ["N", 0.8333, 0.5, 0.2481], ["N", 0.0, 0.8333, 0.2481], ["N", 1.0, 0.3333, 0.2481], ["H", 0.3333, 1.0, 0.271], ["H", 0.1667, 0.1667, 0.271], ["H", 0.3333, 0.5, 0.271], ["H", 0.5, 0.8333, 0.271], ["H", 0.6667, 0.6667, 0.271], ["H", 0.6667, 0.1667, 0.271], ["H", 0.8333, 0.5, 0.271], ["H", 0.0, 0.8333, 0.271], ["H", 1.0, 0.3333, 0.271], ["O", 0.1572, 0.3797, 0.7814], ["O", 0.6952, 0.9136, 0.8007], ["Hf", 0.9682, 0.3032, 0.6981], ["O", 0.3406, 0.0003, 0.9083], ["Hf", 0.6355, 0.6575, 0.9337], ["O", 0.3521, 0.6637, 0.6733], ["O", 0.9326, 0.3759, 0.8429], ["Hf", 0.9017, 0.9819, 0.8122], ["O", 0.6767, 0.8928, 0.7306], ["O", 0.7478, 0.2272, 0.7906], ["Y", 0.3113, 0.3522, 0.9291], ["O", 0.1018, 0.6961, 0.737], ["O", 0.8069, 0.6679, 0.9582], ["O", 0.273, 0.6347, 0.7972], ["Hf", 0.6008, 0.0317, 0.8051], ["O", 0.4763, 0.5449, 0.9031], ["O", 0.4738, 0.3114, 0.908], ["O", 0.6374, 0.4216, 0.7814], ["O", 0.4408, 0.0897, 0.8003], ["Hf", 0.2642, 0.7928, 0.8199], ["Hf", 0.5546, 0.4566, 0.8737], ["O", 0.4611, 0.8828, 0.8366], ["O", 0.1126, 0.3607, 0.8991], ["O", 0.9024, 0.4255, 0.8995], ["Hf", 0.1271, 0.184, 0.7588], ["O", 0.1652, 0.6653, 0.9061], ["Hf", 0.7415, 0.6038, 0.8092], ["O", 0.658, 0.8373, 0.9586], ["O", 0.049, 0.9894, 0.7825], ["Hf", 0.552, 0.1782, 0.6991], ["O", 0.6415, 0.6403, 0.8475], ["O", 0.9959, 0.811, 0.8926], ["O", 0.5511, 0.3469, 0.7232], ["O", 0.4746, 0.8926, 0.7721], ["Hf", 0.1739, 0.5779, 0.7562], ["O", 0.3404, 0.6828, 0.9593], ["Hf", 0.4846, 0.0154, 0.872], ["O", 0.171, 0.1047, 0.8509], ["O", 0.982, 0.4891, 0.6741], ["Hf", 0.7508, 0.3116, 0.8659], ["O", 0.1654, 0.3605, 0.6724], ["O", 0.9879, 0.8424, 0.7201], ["O", 0.9736, 0.4773, 0.9582], ["Hf", 0.9531, 0.3012, 0.8005], ["O", 0.8163, 0.1483, 0.9584], ["Hf", 0.6877, 0.9875, 0.9257], ["O", 0.5662, 0.5883, 0.7298], ["O", 0.7229, 0.8375, 0.9058], ["Hf", 0.3133, 0.4644, 0.8132], ["O", 0.5133, 0.2207, 0.8577], ["Y", 0.9479, 0.6301, 0.9272], ["O", 0.1144, 0.6732, 0.8456], ["Hf", 0.0975, 0.5211, 0.8717], ["O", 0.0518, 0.0086, 0.6714], ["O", 0.6762, 0.1168, 0.8475], ["O", 0.5579, 0.0364, 0.6712], ["Hf", 0.4737, 0.4123, 0.7575], ["O", 0.8786, 0.9779, 0.8596], ["O", 0.3179, 0.2738, 0.7896], ["Hf", 0.5926, 0.767, 0.7643], ["O", 0.4007, 0.3765, 0.8419], ["O", 0.1283, 0.3245, 0.9585], ["Hf", 0.7516, 0.3571, 0.7541], ["O", 0.4864, 0.507, 0.9606], ["O", 0.8686, 0.1374, 0.9041], ["O", 0.1446, 0.8111, 0.6733], ["O", 0.7275, 0.4654, 0.8479], ["O", 0.8913, 0.7965, 0.8285], ["Hf", 0.9964, 0.7935, 0.7654], ["Hf", 0.8112, 0.7776, 0.8719], ["O", 0.9097, 0.6209, 0.7893], ["O", 0.4919, 0.9983, 0.9571], ["O", 0.4956, 0.5692, 0.7888], ["O", 0.1415, 0.1276, 0.9064], ["O", 0.4968, 0.8842, 0.9038], ["O", 0.2964, 0.3479, 0.733], ["O", 0.9334, 0.1325, 0.7785], ["Hf", 0.323, 0.497, 0.7007], ["O", 0.152, 0.8054, 0.9562], ["Hf", 0.1935, 0.9899, 0.6975], ["O", 0.775, 0.7541, 0.7744], ["Hf", 0.9854, 0.6493, 0.6983], ["O", 0.8162, 0.5384, 0.7254], ["O", 0.3599, 0.1451, 0.6748], ["Hf", 0.3549, 0.1764, 0.8285], ["O", 0.1363, 0.4618, 0.7199], ["Y", 0.4996, 0.8462, 0.6993], ["O", 0.7797, 0.2714, 0.7145], ["O", 0.6709, 0.8342, 0.6725], ["Hf", 0.3165, 0.8072, 0.933], ["Hf", 0.0297, 0.1684, 0.8753], ["O", 0.8283, 0.657, 0.6724], ["O", 0.961, 0.43, 0.7655], ["Hf", 0.1739, 0.9842, 0.8858], ["Hf", 0.9668, 0.3168, 0.9336], ["O", 0.2393, 0.4998, 0.8493], ["O", 0.3782, 0.6632, 0.7355], ["O", 0.6346, 0.1636, 0.9035], ["O", 0.6566, 0.3186, 0.96], ["O", 0.6489, 0.3529, 0.6713], ["O", 0.5628, 0.1574, 0.7458], ["O", 0.2919, 0.9659, 0.8505], ["O", 0.4793, 0.4908, 0.6725], ["O", 0.0146, 0.1957, 0.8302], ["Hf", 0.6508, 0.5187, 0.6966], ["Hf", 0.371, 0.0004, 0.7582], ["O", 0.3421, 0.1894, 0.959], ["O", 0.737, 0.5978, 0.9019], ["O", 0.2368, 0.0725, 0.7402], ["O", 0.3702, 0.9619, 0.7132], ["Y", 0.8612, 0.9556, 0.6996], ["Hf", 0.5024, 0.1856, 0.9358], ["O", 0.8704, 0.142, 0.6703], ["O", 0.008, 0.1636, 0.7221], ["O", 0.196, 0.8526, 0.7839]]}, "structure_after_r2scan": {"lattice_angstrom": [[9.567, 5.524, 0.0], [-9.567, 5.524, 0.0], [0.0, 0.0, 44.46]], "sites_fractional": [["Ga", 0.0013, 0.4973, 0.6316], ["Ga", 0.1686, 0.8301, 0.6308], ["Ga", 0.0113, 0.0036, 0.6305], ["Ga", 0.1698, 0.3354, 0.6315], ["Ga", 0.3382, 0.6663, 0.6317], ["Ga", 0.3413, 0.1677, 0.6327], ["Ga", 0.4981, 0.4977, 0.6304], ["Ga", 0.6704, 0.8326, 0.6315], ["Ga", 0.5103, 0.0053, 0.6305], ["Ga", 0.6711, 0.3376, 0.6301], ["Ga", 0.836, 0.668, 0.6299], ["Ga", 0.8379, 0.161, 0.6305], ["N", 0.1696, 0.6641, 0.6175], ["N", 0.3373, 0.9985, 0.6176], ["N", 0.1766, 0.1718, 0.6172], ["N", 0.3352, 0.5008, 0.6161], ["N", 0.5039, 0.835, 0.6169], ["N", 0.5017, 0.3329, 0.6163], ["N", 0.6672, 0.6642, 0.6168], ["N", 0.8397, 0.9961, 0.6161], ["N", 0.6756, 0.1722, 0.6163], ["N", 0.8383, 0.5023, 0.6163], ["N", 0.0039, 0.833, 0.6163], ["N", 0.0021, 0.3327, 0.6167], ["Ga", 0.1671, 0.6661, 0.5732], ["Ga", 0.3338, 0.0, 0.5732], ["Ga", 0.1686, 0.168, 0.5731], ["Ga", 0.3333, 0.5001, 0.5727], ["Ga", 0.5004, 0.8334, 0.573], ["Ga", 0.4995, 0.333, 0.5727], ["Ga", 0.6665, 0.6665, 0.5728], ["Ga", 0.8341, 0.9992, 0.5727], ["Ga", 0.6683, 0.1677, 0.5726], ["Ga", 0.8342, 0.5003, 0.5726], ["Ga", 0.0003, 0.8334, 0.5726], ["Ga", 0.0003, 0.3334, 0.5729], ["N", 0.0, 0.5, 0.5583], ["N", 0.1667, 0.8333, 0.5583], ["N", 0.0, 0.0, 0.5583], ["N", 0.1667, 0.3333, 0.5583], ["N", 0.3333, 0.6667, 0.5583], ["N", 0.3333, 0.1667, 0.5583], ["N", 0.5, 0.5, 0.5583], ["N", 0.6667, 0.8333, 0.5583], ["N", 0.5, 0.0, 0.5583], ["N", 0.6667, 0.3333, 0.5583], ["N", 0.8333, 0.6667, 0.5583], ["N", 0.8333, 0.1667, 0.5583], ["Ga", 0.0, 0.5, 0.5142], ["Ga", 0.1667, 0.8333, 0.5142], ["Ga", 0.0, 0.0, 0.5142], ["Ga", 0.1667, 0.3333, 0.5142], ["Ga", 0.3333, 0.6667, 0.5142], ["Ga", 0.3333, 0.1667, 0.5142], ["Ga", 0.5, 0.5, 0.5142], ["Ga", 0.6667, 0.8333, 0.5142], ["Ga", 0.5, 0.0, 0.5142], ["Ga", 0.6667, 0.3333, 0.5142], ["Ga", 0.8333, 0.6667, 0.5142], ["Ga", 0.8333, 0.1667, 0.5142], ["N", 0.1667, 0.6667, 0.4998], ["N", 0.3333, 1.0, 0.4998], ["N", 0.1667, 0.1667, 0.4998], ["N", 0.3333, 0.5, 0.4998], ["N", 0.5, 0.8333, 0.4998], ["N", 0.5, 0.3333, 0.4998], ["N", 0.6667, 0.6667, 0.4998], ["N", 0.8333, 1.0, 0.4998], ["N", 0.6667, 0.1667, 0.4998], ["N", 0.8333, 0.5, 0.4998], ["N", 0.0, 0.8333, 0.4998], ["N", 1.0, 0.3333, 0.4998], ["Ga", 0.1667, 0.6667, 0.4558], ["Ga", 0.3333, 1.0, 0.4558], ["Ga", 0.1667, 0.1667, 0.4558], ["Ga", 0.3333, 0.5, 0.4558], ["Ga", 0.5, 0.8333, 0.4558], ["Ga", 0.5, 0.3333, 0.4558], ["Ga", 0.6667, 0.6667, 0.4558], ["Ga", 0.8333, 1.0, 0.4558], ["Ga", 0.6667, 0.1667, 0.4558], ["Ga", 0.8333, 0.5, 0.4558], ["Ga", 0.0, 0.8333, 0.4558], ["Ga", 1.0, 0.3333, 0.4558], ["N", 0.0, 0.5, 0.4414], ["N", 0.1667, 0.8333, 0.4414], ["N", 0.0, 0.0, 0.4414], ["N", 0.1667, 0.3333, 0.4414], ["N", 0.3333, 0.6667, 0.4414], ["N", 0.3333, 0.1667, 0.4414], ["N", 0.5, 0.5, 0.4414], ["N", 0.6667, 0.8333, 0.4414], ["N", 0.5, 0.0, 0.4414], ["N", 0.6667, 0.3333, 0.4414], ["N", 0.8333, 0.6667, 0.4414], ["N", 0.8333, 0.1667, 0.4414], ["Ga", 0.0, 0.5, 0.3974], ["Ga", 0.1667, 0.8333, 0.3974], ["Ga", 0.0, 0.0, 0.3974], ["Ga", 0.1667, 0.3333, 0.3974], ["Ga", 0.3333, 0.6667, 0.3974], ["Ga", 0.3333, 0.1667, 0.3974], ["Ga", 0.5, 0.5, 0.3974], ["Ga", 0.6667, 0.8333, 0.3974], ["Ga", 0.5, 0.0, 0.3974], ["Ga", 0.6667, 0.3333, 0.3974], ["Ga", 0.8333, 0.6667, 0.3974], ["Ga", 0.8333, 0.1667, 0.3974], ["N", 0.1667, 0.6667, 0.383], ["N", 0.3333, 1.0, 0.383], ["N", 0.1667, 0.1667, 0.383], ["N", 0.3333, 0.5, 0.383], ["N", 0.5, 0.8333, 0.383], ["N", 0.5, 0.3333, 0.383], ["N", 0.6667, 0.6667, 0.383], ["N", 0.8333, 1.0, 0.383], ["N", 0.6667, 0.1667, 0.383], ["N", 0.8333, 0.5, 0.383], ["N", 0.0, 0.8333, 0.383], ["N", 1.0, 0.3333, 0.383], ["H", 0.3333, 1.0, 0.3601], ["H", 0.1667, 0.1667, 0.3601], ["H", 0.3333, 0.5, 0.3601], ["H", 0.5, 0.8333, 0.3601], ["H", 0.6667, 0.6667, 0.3601], ["H", 0.6667, 0.1667, 0.3601], ["H", 0.8333, 0.5, 0.3601], ["H", 0.0, 0.8333, 0.3601], ["H", 1.0, 0.3333, 0.3601], ["Ga", 0.9954, 0.4998, 0.9995], ["Ga", 0.1639, 0.8305, 0.9976], ["Ga", 0.9975, 1.0, 0.0069], ["Ga", 0.1581, 0.3341, 0.9997], ["Ga", 0.3308, 0.6659, 0.9996], ["Ga", 0.333, 0.1694, 0.9995], ["Ga", 0.4953, 0.4989, 0.0011], ["Ga", 0.6598, 0.8329, 0.9999], ["Ga", 0.497, 0.9997, 0.9992], ["Ga", 0.6648, 0.335, 0.0003], ["Ga", 0.8249, 0.6659, 0.9992], ["Ga", 0.8261, 0.1657, 0.0], ["N", 0.1626, 0.6654, 0.0141], ["N", 0.3282, 0.9989, 0.0133], ["N", 0.1644, 0.1687, 0.014], ["N", 0.3264, 0.4975, 0.0145], ["N", 0.4967, 0.8346, 0.0148], ["N", 0.4977, 0.3342, 0.0153], ["N", 0.6622, 0.6687, 0.0149], ["N", 0.8297, 0.9996, 0.0143], ["N", 0.6619, 0.1652, 0.0148], ["N", 0.8309, 0.5032, 0.0143], ["N", 0.9975, 0.832, 0.0134], ["N", 0.9922, 0.3316, 0.0147], ["Ga", 0.1663, 0.6663, 0.0577], ["Ga", 0.3329, 0.9995, 0.0575], ["Ga", 0.1687, 0.169, 0.0588], ["Ga", 0.3326, 0.5002, 0.0582], ["Ga", 0.4992, 0.8337, 0.0582], ["Ga", 0.5003, 0.3337, 0.0585], ["Ga", 0.6662, 0.6669, 0.0583], ["Ga", 0.831, 1.0, 0.059], ["Ga", 0.6655, 0.1663, 0.0582], ["Ga", 0.8331, 0.5001, 0.058], ["Ga", 0.0001, 0.831, 0.0585], ["Ga", 0.999, 0.3336, 0.0582], ["N", 0.0, 0.5, 0.0728], ["N", 0.1667, 0.8333, 0.0728], ["N", 0.0, 0.0, 0.0728], ["N", 0.1667, 0.3333, 0.0728], ["N", 0.3333, 0.6667, 0.0728], ["N", 0.3333, 0.1667, 0.0728], ["N", 0.5, 0.5, 0.0728], ["N", 0.6667, 0.8333, 0.0728], ["N", 0.5, 0.0, 0.0728], ["N", 0.6667, 0.3333, 0.0728], ["N", 0.8333, 0.6667, 0.0728], ["N", 0.8333, 0.1667, 0.0728], ["Ga", 0.0, 0.5, 0.1168], ["Ga", 0.1667, 0.8333, 0.1168], ["Ga", 0.0, 0.0, 0.1168], ["Ga", 0.1667, 0.3333, 0.1168], ["Ga", 0.3333, 0.6667, 0.1168], ["Ga", 0.3333, 0.1667, 0.1168], ["Ga", 0.5, 0.5, 0.1168], ["Ga", 0.6667, 0.8333, 0.1168], ["Ga", 0.5, 0.0, 0.1168], ["Ga", 0.6667, 0.3333, 0.1168], ["Ga", 0.8333, 0.6667, 0.1168], ["Ga", 0.8333, 0.1667, 0.1168], ["N", 0.1667, 0.6667, 0.1312], ["N", 0.3333, 1.0, 0.1312], ["N", 0.1667, 0.1667, 0.1312], ["N", 0.3333, 0.5, 0.1312], ["N", 0.5, 0.8333, 0.1312], ["N", 0.5, 0.3333, 0.1312], ["N", 0.6667, 0.6667, 0.1312], ["N", 0.8333, 1.0, 0.1312], ["N", 0.6667, 0.1667, 0.1312], ["N", 0.8333, 0.5, 0.1312], ["N", 0.0, 0.8333, 0.1312], ["N", 1.0, 0.3333, 0.1312], ["Ga", 0.1667, 0.6667, 0.1752], ["Ga", 0.3333, 1.0, 0.1752], ["Ga", 0.1667, 0.1667, 0.1752], ["Ga", 0.3333, 0.5, 0.1752], ["Ga", 0.5, 0.8333, 0.1752], ["Ga", 0.5, 0.3333, 0.1752], ["Ga", 0.6667, 0.6667, 0.1752], ["Ga", 0.8333, 1.0, 0.1752], ["Ga", 0.6667, 0.1667, 0.1752], ["Ga", 0.8333, 0.5, 0.1752], ["Ga", 0.0, 0.8333, 0.1752], ["Ga", 1.0, 0.3333, 0.1752], ["N", 0.0, 0.5, 0.1896], ["N", 0.1667, 0.8333, 0.1896], ["N", 0.0, 0.0, 0.1896], ["N", 0.1667, 0.3333, 0.1896], ["N", 0.3333, 0.6667, 0.1896], ["N", 0.3333, 0.1667, 0.1896], ["N", 0.5, 0.5, 0.1896], ["N", 0.6667, 0.8333, 0.1896], ["N", 0.5, 0.0, 0.1896], ["N", 0.6667, 0.3333, 0.1896], ["N", 0.8333, 0.6667, 0.1896], ["N", 0.8333, 0.1667, 0.1896], ["Ga", 0.0, 0.5, 0.2337], ["Ga", 0.1667, 0.8333, 0.2337], ["Ga", 0.0, 0.0, 0.2337], ["Ga", 0.1667, 0.3333, 0.2337], ["Ga", 0.3333, 0.6667, 0.2337], ["Ga", 0.3333, 0.1667, 0.2337], ["Ga", 0.5, 0.5, 0.2337], ["Ga", 0.6667, 0.8333, 0.2337], ["Ga", 0.5, 0.0, 0.2337], ["Ga", 0.6667, 0.3333, 0.2337], ["Ga", 0.8333, 0.6667, 0.2337], ["Ga", 0.8333, 0.1667, 0.2337], ["N", 0.1667, 0.6667, 0.2481], ["N", 0.3333, 1.0, 0.2481], ["N", 0.1667, 0.1667, 0.2481], ["N", 0.3333, 0.5, 0.2481], ["N", 0.5, 0.8333, 0.2481], ["N", 0.5, 0.3333, 0.2481], ["N", 0.6667, 0.6667, 0.2481], ["N", 0.8333, 1.0, 0.2481], ["N", 0.6667, 0.1667, 0.2481], ["N", 0.8333, 0.5, 0.2481], ["N", 0.0, 0.8333, 0.2481], ["N", 1.0, 0.3333, 0.2481], ["H", 0.3333, 1.0, 0.271], ["H", 0.1667, 0.1667, 0.271], ["H", 0.3333, 0.5, 0.271], ["H", 0.5, 0.8333, 0.271], ["H", 0.6667, 0.6667, 0.271], ["H", 0.6667, 0.1667, 0.271], ["H", 0.8333, 0.5, 0.271], ["H", 0.0, 0.8333, 0.271], ["H", 1.0, 0.3333, 0.271], ["O", 0.1648, 0.3845, 0.7808], ["O", 0.7058, 0.9196, 0.8005], ["Hf", 0.9744, 0.3044, 0.6984], ["O", 0.3447, 0.0033, 0.908], ["Hf", 0.6411, 0.6632, 0.9335], ["O", 0.3578, 0.6656, 0.6731], ["O", 0.9367, 0.3757, 0.8433], ["Hf", 0.9128, 0.9913, 0.8126], ["O", 0.6816, 0.8935, 0.7304], ["O", 0.7552, 0.2301, 0.7907], ["Y", 0.3172, 0.3567, 0.9289], ["O", 0.1072, 0.6984, 0.7365], ["O", 0.8117, 0.6733, 0.9581], ["O", 0.2771, 0.6382, 0.7972], ["Hf", 0.6073, 0.0337, 0.8049], ["O", 0.4821, 0.5492, 0.9028], ["O", 0.4789, 0.3146, 0.9074], ["O", 0.646, 0.4265, 0.7812], ["O", 0.4477, 0.0934, 0.8], ["Hf", 0.2681, 0.7968, 0.8197], ["Hf", 0.5621, 0.4627, 0.8736], ["O", 0.4656, 0.8847, 0.836], ["O", 0.1192, 0.3678, 0.8995], ["O", 0.9067, 0.4293, 0.8996], ["Hf", 0.1347, 0.1877, 0.7586], ["O", 0.169, 0.67, 0.9059], ["Hf", 0.7515, 0.6074, 0.8095], ["O", 0.6608, 0.8414, 0.9584], ["O", 0.0529, 0.9916, 0.7821], ["Hf", 0.5572, 0.1795, 0.6992], ["O", 0.6505, 0.6456, 0.8474], ["O", 0.0032, 0.8185, 0.8927], ["O", 0.5578, 0.3477, 0.7236], ["O", 0.4812, 0.8949, 0.7717], ["Hf", 0.1809, 0.582, 0.756], ["O", 0.3411, 0.6847, 0.9592], ["Hf", 0.489, 0.0155, 0.8716], ["O", 0.1803, 0.1121, 0.8504], ["O", 0.9867, 0.4908, 0.6739], ["Hf", 0.7552, 0.3123, 0.8661], ["O", 0.1703, 0.362, 0.6724], ["O", 0.9924, 0.8444, 0.7196], ["O", 0.978, 0.4813, 0.9581], ["Hf", 0.9611, 0.3076, 0.8003], ["O", 0.8189, 0.1526, 0.9583], ["Hf", 0.6934, 0.9932, 0.9251], ["O", 0.5704, 0.5886, 0.7294], ["O", 0.7285, 0.8433, 0.9055], ["Hf", 0.3183, 0.468, 0.813], ["O", 0.5205, 0.2223, 0.8576], ["Y", 0.9529, 0.6355, 0.9269], ["O", 0.1193, 0.6758, 0.8454], ["Hf", 0.1009, 0.5241, 0.8716], ["O", 0.0548, 0.0091, 0.671], ["O", 0.6802, 0.1179, 0.8473], ["O", 0.5607, 0.0373, 0.6709], ["Hf", 0.4808, 0.4159, 0.7577], ["O", 0.8916, 0.9867, 0.86], ["O", 0.3244, 0.2765, 0.7894], ["Hf", 0.6009, 0.7708, 0.7647], ["O", 0.4116, 0.3829, 0.8411], ["O", 0.1318, 0.3253, 0.9585], ["Hf", 0.7567, 0.3574, 0.7541], ["O", 0.4924, 0.5114, 0.9604], ["O", 0.8759, 0.1435, 0.9039], ["O", 0.1481, 0.8127, 0.673], ["O", 0.7344, 0.4678, 0.8479], ["O", 0.8978, 0.8039, 0.8283], ["Hf", 0.0012, 0.7965, 0.7651], ["Hf", 0.8194, 0.7853, 0.8719], ["O", 0.9211, 0.628, 0.7902], ["O", 0.4926, 0.001, 0.9571], ["O", 0.4984, 0.5728, 0.7882], ["O", 0.1525, 0.1371, 0.9058], ["O", 0.5005, 0.8861, 0.9037], ["O", 0.3038, 0.3504, 0.7328], ["O", 0.9421, 0.1392, 0.7786], ["Hf", 0.329, 0.4989, 0.7009], ["O", 0.1553, 0.8088, 0.9562], ["Hf", 0.1973, 0.9921, 0.6974], ["O", 0.7794, 0.7516, 0.7739], ["Hf", 0.9899, 0.6507, 0.6982], ["O", 0.8216, 0.5403, 0.7253], ["O", 0.3623, 0.1461, 0.6743], ["Hf", 0.3639, 0.1818, 0.8283], ["O", 0.1423, 0.4639, 0.7199], ["Y", 0.5034, 0.8477, 0.6996], ["O", 0.7855, 0.2742, 0.7142], ["O", 0.6752, 0.8372, 0.6724], ["Hf", 0.3196, 0.8105, 0.9329], ["Hf", 0.0393, 0.1775, 0.8751], ["O", 0.8315, 0.6576, 0.6722], ["O", 0.967, 0.434, 0.7651], ["Hf", 0.1808, 0.9907, 0.8854], ["Hf", 0.9716, 0.3209, 0.9338], ["O", 0.2406, 0.4996, 0.8491], ["O", 0.3833, 0.6652, 0.7351], ["O", 0.6392, 0.163, 0.9037], ["O", 0.6573, 0.3218, 0.9599], ["O", 0.6521, 0.3528, 0.6711], ["O", 0.5694, 0.1566, 0.7456], ["O", 0.2972, 0.9691, 0.8502], ["O", 0.4841, 0.4914, 0.6724], ["O", 0.0255, 0.2033, 0.8299], ["Hf", 0.6554, 0.5189, 0.6967], ["Hf", 0.3765, 0.0018, 0.758], ["O", 0.345, 0.1911, 0.9587], ["O", 0.7435, 0.6045, 0.9017], ["O", 0.2421, 0.0752, 0.74], ["O", 0.3734, 0.9636, 0.713], ["Y", 0.8651, 0.9566, 0.6998], ["Hf", 0.5051, 0.1879, 0.9353], ["O", 0.8752, 0.145, 0.6702], ["O", 0.0139, 0.1649, 0.722], ["O", 0.2016, 0.856, 0.7835]]}, "definitions": "The barrier for holes is the channel's valence edge less the insulator's, and that for electrons is the insulator's conduction edge less the channel's. By our own rule, the glass's valence edge passes over one filled level for every 20 anions, which in oxides usually puts it 0.2 to 0.7 eV under the highest, and with nitrogen can put it further. Its conduction edge passes over up to as many empty levels that are spread over fewer than ten atoms.", "notes_on_the_results": {"known_limit": "Against 12 measured cases on GaN and SiC, ten of this method's conduction edges were within about 0.8 eV, as often high as low. MgO's was about 3 eV too low, and that of an oxide of Al and Ti 1.5 eV too high. So a change in the barrier for electrons between insulators was no better than predicting none. "}, "run_times": ["r²SCAN and HSE06 on the channel's crystal (4 atoms): 11 s on 16 vCPUs (Intel Xeon).", "melt, quench and vibrations of the glass with PET-MAD, 6 runs (106 atoms): 2,317 to 2,906 s each on 4 vCPUs (AMD EPYC).", "r²SCAN relaxation of the glass in the DFT code, 6 runs (106 atoms): 122 to 735 s each on 16 vCPUs (AMD EPYC, Intel Xeon).", "levels of the glass in the DFT code, once with HSE06 and twice with dielectric-dependent PBE0, 6 runs (106 atoms): 489 to 1,132 s each on 16 vCPUs (AMD EPYC, Intel Xeon).", "melt and quench of the insulator on the channel with PET-MAD, 10 runs (283 atoms): 680 to 2,618 s each on 16 vCPUs (AMD EPYC, Intel Xeon).", "r²SCAN relaxation of the stack in the DFT code, 10 runs (373 atoms): 371 to 1,405 s each on 16 vCPUs (AMD EPYC, Intel Xeon)."]}